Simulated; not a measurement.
{"formula": "CaGe(SO4)3", "space_group": "R3c", "property": "dielectric response", "method": {"name": "r²SCAN perturbation theory, at 0 K", "program": "dft", "known_error": "In our tests against measurements, in r²SCAN, electronic permittivities of main-group and closed-shell compounds were typically 4% too high (65 crystals), and static ones under 20 were 4% off (85, mostly measured at room temperature)."}, "notes": ["The indices and the reflectance, at normal incidence, hold well below the gap and above the vibrations, and the polarisability is by Clausius and Mossotti's relation. A single permittivity is a mean over directions, and the single index and the reflectance follow from the mean electronic permittivity. The principal indices are listed lowest first, and the birefringence is their spread.", "Tensors have x along a and y in the plane of a and b, and a Born tensor is that of the atom at its site's listed position, with a row for each direction of the field. An element's sites are numbered in the structure's order.", "The listed frequencies are harmonic, at Γ and transverse, with each degenerate set given once. Stability away from Γ wasn't calculated.", "The static permittivity is for a cell that keeps its shape, so it leaves out any part from a piezoelectric strain.", "The remaining notes are on the crystal's structure and ground state.", "The gap in r²SCAN is typically 20 to 30% too narrow, by our tests."], "caution": "The crystal's structure or ground state is in some doubt; see the notes after the results.", "values": {"static_permittivity": 6.34, "electronic_permittivity": 2.54, "ionic_permittivity": 3.8, "refractive_index": 1.59, "principal_refractive_indices": [1.594, 1.595, 1.595], "birefringence": 0.001, "reflectance_below_the_gap": 0.053, "electronic_polarisability_Å3_per_formula_unit": 18.5, "static_permittivity_tensor": [[6.3, 0, 0], [0, 6.3, 0], [0, 0, 6.43]], "electronic_permittivity_tensor": [[2.54, 0, 0], [0, 2.54, 0], [0, 0, 2.54]], "born_charges_e": [{"site": "Ca", "mean": 2.66, "tensor": [[2.75, -0.02, 0], [0.02, 2.75, 0], [0, 0, 2.46]]}, {"site": "Ge", "mean": 4.54, "tensor": [[4.46, -0.75, 0], [0.75, 4.46, 0], [0, 0, 4.69]]}, {"site": "S", "mean": 3.82, "tensor": [[3.37, 0.23, -0.16], [-0.08, 4.31, 0.68], [-0.24, 0.65, 3.78]]}, {"site": "O1", "mean": -1.39, "tensor": [[-1.56, 0.6, -0.25], [0.59, -1.56, 0.39], [-0.34, 0.54, -1.06]]}, {"site": "O2", "mean": -1.74, "tensor": [[-1.21, 0.6, 0.28], [0.79, -2.62, -0.84], [0.48, -1.01, -1.37]]}, {"site": "O3", "mean": -1.38, "tensor": [[-0.86, -0.05, 0.05], [-0.01, -1.56, 0.62], [0.04, 0.53, -1.7]]}, {"site": "O4", "mean": -1.72, "tensor": [[-1.27, -0.43, -0.48], [-0.56, -1.85, -1.06], [-0.62, -0.89, -2.03]]}], "infrared_active_frequencies_cm-1": [76, 102, 119, 124, 128, 144, 154, 163, 166, 186, 187, 200, 205, 211, 219, 255, 268, 270, 283, 348, 396, 416, 421, 435, 445, 482, 485, 489, 564, 570, 577, 592, 607, 609, 660, 672, 682, 854, 922, 923, 974, 986, 1034, 1192, 1204, 1246, 1286, 1304, 1312], "permittivity_that_each_adds": [0.04, 0.0, 0.0, 0.0, 0.0, 0.04, 0.01, 0.0, 0.0, 0.02, 0.15, 0.19, 0.0, 0.28, 0.66, 0.31, 0.69, 0.23, 0.01, 0.0, 0.05, 0.14, 0.14, 0.05, 0.0, 0.01, 0.0, 0.0, 0.01, 0.02, 0.02, 0.0, 0.0, 0.01, 0.01, 0.02, 0.03, 0.0, 0.21, 0.16, 0.09, 0.01, 0.01, 0.03, 0.04, 0.0, 0.02, 0.05, 0.03], "other_optical_frequencies_cm-1": [84, 132, 182, 202, 218, 259, 289, 407, 435, 494, 586, 608, 680, 971, 1121, 1191, 1378], "highest_polar_longitudinal_frequency_cm-1": 1354}, "structure": {"cell": {"a": 8.476, "c": 21.963}, "sites": [["Ca", "6a", 0, 0, -0.001], ["Ge", "6a", 0, 0, 0.2189], ["S", "18b", 0.0976, 0.3621, 0.2888], ["O", "18b", 0.0347, 0.2869, 0.9809], ["O", "18b", 0.1233, 0.2034, 0.2712], ["O", "18b", 0.1349, 0.482, 0.238], ["O", "18b", 0.2439, 0.4512, 0.3381]], "relaxed_in": "r²SCAN", "starting_structure": "a calculated one from the Materials Project"}, "ground_state": {"method": "r²SCAN", "program": "dft", "energy_above_hull_meV_per_atom": 4, "magnetic_order": "none"}, "notes_on_the_results": {"notes": ["Of the 3.80 that the ions add to the mean permittivity, 0.69 comes from the vibration at 268 cm⁻¹ (kinetic energy 40% Ca, 28% O and 23% Ge), 0.66 from that at 219 cm⁻¹ (58% O and 37% Ge) and 0.31 from that at 255 cm⁻¹ (39% Ca, 30% Ge and 28% O). The lowest vibration that adds 0.1 or more is at 187 cm⁻¹ (70% O, 14% Ca and 13% S), and adds 0.15. The polar vibrations' mean frequency, weighted by what each adds and taken over inverse squares, is 270 cm⁻¹. That leaves out those under 166 cm⁻¹, which together add only 0.10.", "The lowest optical vibration's kinetic energy is 84% O and 11% Ca, and the highest one's 58% O and 42% S.", "The remaining notes are on the crystal's structure and ground state.", "The crystal's relaxation moved far from the starting structure."]}, "run_times": {"this_property": ["r²SCAN DFPT Γ-point phonons, permittivity and Born charges with their ground state (34 atoms, 3×3×3 k-mesh, further k-points of its own for the field's response): 96 s on 16 vCPUs (Intel Xeon)."]}}